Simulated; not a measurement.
{"what": "The passage of one Cu atom through graphene with a six-atom hole (one ring) whose 6 rim atoms are replaced by N.", "series": ["Metals through graphene with a six-atom hole (one ring) whose 6 rim atoms are replaced by N (the metal changes)", "Cu through openings in graphene (the opening changes)"], "method": "Plane-wave PAW DFT in our DFT code, with a smooth cutoff about 510 eV, Gaussian smearing of 0.05 eV, a dipole correction and a search for lower electronic states at each minimum and top. Structures, and every value that names no other method, are from r²SCAN+rVV10 on a shifted 2×2 k-mesh, at its own lattice constant. The values of HSE06+rVV10, rev-vdW-DF2, RPBE are single points at those structures, and not their own minima or saddles. HSE06's rVV10 has our DFT code's own fitted damping. RPBE has no dispersion. Each value under energies includes the change that r²SCAN+rVV10 gave on a shifted 4×4 k-mesh. The periodic cell is neutral, with one guest, and the sheet free-standing, with no substrate, metal film or field. Energies are static, with no zero-point or thermal terms, and with collinear spin and no spin–orbit coupling.", "search": "The learned potential PET-MAD-S 1.6 proposed the structures: it dropped the atom on up to ten spots of each face (or of one, where they're alike) and put it at 16 random places in the sheet, all within 3.4 Å of the defect's middle. The minima and tops given here were then relaxed in r²SCAN+rVV10, with every atom free and the cell fixed, the tops by a climbing elastic band. The atom was also dropped into the widest channel in r²SCAN+rVV10 itself. The path is the lowest over all those hops, which may be joined through copies by symmetry. Hops that looked far lower than the highest weren't climbed. No path was tried on which the atom stays behind in place of one of the sheet's, so a lower route may exist.", "lab_check": "The barriers are unchecked, as we found no measured one for a metal's passage through a known opening. Against related measurements, mostly on supported sheets or bulk crystals, r²SCAN+rVV10 missed two of our marks. Taking a top under the free atom's energy plus 0.3 eV as passable, it gave 4 of 5 reported outcomes (3 of them inferred with DFT's help), but not the only one that was blocked, Au at bilayer silica. For K on graphene it gave a binding 46% (0.46 eV) stronger, and a height just over 7% lower, than those on graphite, against marks of 25% and 7%. It met our marks on 6 bond lengths in graphene's holes (1.2% off on average; 4 are EXAFS fits of N-doped carbon powders) and on adatoms' sites and magnetism (5 of 6 right, but not Co's site).", "known_errors": "The search can miss a lower path or minimum. A second one, with other random starts and twice the effort, moved 5 of 58 random cases' barriers by over 0.1 eV: one down by 0.4 eV (53%), and four up by 8 to 14%. Another learned potential led DFT to a barrier over 0.1 eV lower in 2 of 27 (by 4 to 5%), and to such a deeper minimum in 1 of 28 (by 7% of its binding). Cells about twice as large moved 10 barriers by 0.05 eV on average (1.5% of their mean, but 45% of the smallest), and their binding energies by up to 7%, though the cases that depend most on the k-mesh weren't among them. In 4 cases VASP, on the same structures, differed by up to 0.02 eV in the barrier (at most 8%) and up to 0.13 eV in the binding energy (29% of that one).", "definitions": "A minimum counts if the guest has pulled none of the sheet's atoms from its place and lies within 4.2 Å of the defect's axis, or else only where no other was found. A landing is the lowest such one that an atom dropped from that side relaxed into, which can lie within the sheet, or at which the proposed paths stopped at over 0.5 Å from the middle on that side, if the way from there has the same top. A barrier is the path's top over that landing, so it leaves out the energy to get away again afterwards. The binding energy is the free atom's and the empty sheet's, less that of the deepest minimum that counts, which needn't lie on the path. A height is over the sheet's middle plane, as that lies about the atom. The solid metal is fcc Cu.", "empty_sheet": {"cell": "C60N6", "unstrained_lattice_constant_A": 2.455, "faces_are_alike": true, "widest_straight_channel_radius_to_the_nuclei_A": 2.84, "buckling_A": 0.01, "cell_moment_muB": {"r²SCAN+rVV10": 0.0, "HSE06+rVV10": 0.0, "rev-vdW-DF2": 0.0, "RPBE": 0.0}, "work_function_of_the_upper_face_eV": 4.77, "about": "This is the lowest form that was found from starts near the plain cut. One whose atoms have hopped to other sites could be lower.", "largest_move_as_the_opening_relaxed_A": 0.07}, "free_atom_moment_muB": {"r²SCAN+rVV10": 1.0, "HSE06+rVV10": 1.0, "rev-vdW-DF2": 1.0, "RPBE": 1.0}, "outcome": "From above the atom relaxes as far as it does from below, so no barrier was found on the way in. What holds it back is the depth of its minimum. In r²SCAN+rVV10 the opening holds the atom 3.0 eV more tightly than the perfect sheet does, so getting away costs more than passing.", "energies": {"barrier_from_above_eV": {"r²SCAN+rVV10": 0.0}, "binding_energy_eV": {"r²SCAN+rVV10": 3.68, "HSE06+rVV10": 3.32, "rev-vdW-DF2": 3.36, "RPBE": 2.78}, "deepest_minimum_over_the_solid_metal_eV": {"r²SCAN+rVV10": 0.46}, "deepest_minimum_over_an_adatom_on_the_perfect_sheet_eV": {"r²SCAN+rVV10": -3.05, "HSE06+rVV10": -3.07, "rev-vdW-DF2": -2.98, "RPBE": -2.89}}, "agreement": {"binding_energy": "The 4 functionals span 0.90 eV (24% of r²SCAN+rVV10's value), and agree on the sign."}, "landing_from_above": {"height_A": -0.0, "nearest_neighbours_A": {"N": [2.01, 2.02]}, "guest_hirshfeld_moment_muB": 0.0, "guest_bader_charge_e": 0.75, "largest_move_of_a_sheet_atom_A": 0.03, "cell_moment_muB": {"r²SCAN+rVV10": 0.0, "HSE06+rVV10": 0.0, "rev-vdW-DF2": 0.0, "RPBE": 0.0}, "work_function_of_the_upper_face_eV": 4.03}, "structures": {"about": "Cartesian positions in Å, from r²SCAN+rVV10, of the guest and of 24 of the sheet's atoms about its way.", "cell": [[14.728, 0.0, 0.0], [-7.364, 12.755, 0.0], [0.0, 0.0, 14.0]], "empty": ["C -1.16 3.50 0.00", "N 0.00 2.84 0.00", "C -1.22 4.94 0.00", "C 2.45 -2.76 0.00", "N 2.46 -1.42 0.00", "N 2.46 1.42 -0.01", "C 3.62 0.74 -0.01", "C 1.16 3.50 -0.01", "C 2.45 2.76 -0.01", "C 3.62 -0.74 -0.01", "C -3.67 -3.53 0.00", "C -4.89 -1.41 0.00", "C -4.89 1.41 0.00", "C -3.62 0.74 0.01", "C -1.22 -4.94 0.01", "C -2.45 -2.76 0.01", "C -1.16 -3.50 0.01", "C -3.62 -0.74 0.01", "N -2.46 -1.42 0.01", "N -2.46 1.42 0.00", "C -3.66 3.53 0.00", "C -2.45 2.76 0.00", "N 0.00 -2.84 0.00", "C 1.16 -3.50 0.00"], "landing_from_above": ["Cu -1.01 -0.01 0.00", "C -1.16 3.50 -0.01", "N 0.00 2.83 -0.01", "C -1.22 4.93 -0.02", "C 2.45 -2.76 -0.01", "N 2.46 -1.42 0.00", "N 2.45 1.42 0.00", "C 3.61 0.74 0.01", "C 1.17 3.50 -0.01", "C 2.45 2.76 0.00", "C 3.62 -0.74 0.00", "C -3.66 -3.52 -0.01", "C -4.89 -1.41 0.01", "C -4.89 1.41 0.02", "C -3.64 0.73 0.01", "C -1.22 -4.93 0.00", "C -2.44 -2.77 0.00", "C -1.17 -3.50 0.00", "C -3.64 -0.73 0.01", "N -2.45 -1.41 0.01", "N -2.46 1.41 0.01", "C -3.66 3.52 0.00", "C -2.44 2.76 0.00", "N 0.00 -2.83 -0.01", "C 1.17 -3.49 -0.01"]}, "run_times": ["relaxation with r²SCAN+rVV10 in our DFT code (2 atoms): 4 s on 8 vCPUs (AMD EPYC).", "starting structures, relaxed by the learned potential PET-MAD-S 1.6 (66 atoms): 56 s on 4 vCPUs (AMD EPYC).", "r²SCAN+rVV10 relaxations in our DFT code, with searches for lower electronic states, 8 runs (66 to 67 atoms): 61 to 180 s each on 16 vCPUs (AMD EPYC).", "a search for resting places and paths, by the learned potential PET-MAD-S 1.6 (67 atoms): 70 s on 8 vCPUs (Intel Xeon).", "single points in our DFT code, with searches for lower electronic states, by r²SCAN+rVV10, rev-vdW-DF2, RPBE, 3 runs (1 to 67 atoms): 37 to 316 s each on 16 vCPUs (AMD EPYC).", "HSE06+rVV10 single point in our DFT code, started from r²SCAN+rVV10's, with searches for lower electronic states, 3 runs (1 to 67 atoms): 18 to 46 s each on one H200.", "r²SCAN+rVV10 relaxation of the solid metal in our DFT code (1 atoms): 9 s on 8 vCPUs (AMD EPYC)."]}